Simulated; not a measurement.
{"series": "Kinks in the step along [011] on Al(100)", "what_changes": "the kinks' spacing", "about": "These values are gathered from the members' own records, and the series may have further members that aren't given here. A pair of members is compared in the methods that have both. The methods disagree on it if two put it in opposite orders, each by more than any stated margin, and it's otherwise too close to tell if one is within that margin. Signs are counted likewise. A percentage is null where the mean size is within the margin. Agreement between methods doesn't show that they're right.", "quantities": [{"quantity": "the kink's energy, in meV", "methods_and_checks": ["Single points in VASP on PBEsol's structures, each stretched to the method's own bulk lattice, at 0 K and with no reconstruction. The slabs are about 24 Å thick, with 0.6 eV of smearing. The k-mesh is about 1.4 times as dense each way as our usual one. The method missed our check against ten measured kink energies: r²SCAN+rVV10 was within about 35% on Cu, Ag and Ni, up to 53% high on Pt, and far off on Pb. It was far off on TiN too, in a comparison that isn't like for like."], "members": [{"member": "8.5 Å", "r²SCAN+rVV10": 101.0, "PBEsol": 106.0, "RPBE": 85.0, "LDA": 102.0}, {"member": "11.4 Å", "r²SCAN+rVV10": 105.0, "PBEsol": 106.0, "RPBE": 85.0, "LDA": 102.0}], "agreement": {"margin": 15.0, "all methods": {"on_each_member's_sign": {"agree": 2, "disagree": 0}, "on_each_pair's_order": {"agree": 0, "disagree": 0, "too_close_to_tell": 1}}, "PBEsol against r²SCAN+rVV10": {"on_each_member's_sign": {"agree": 2, "disagree": 0}, "on_each_pair's_order": {"agree": 0, "disagree": 0, "too_close_to_tell": 1}, "mean_difference": 3.0, "mean_absolute_difference_as_percent_of_the_mean_size": 2.9, "mean_absolute_difference_in_changes_between_members_as_percent_of_their_mean_size": null}, "RPBE against r²SCAN+rVV10": {"on_each_member's_sign": {"agree": 2, "disagree": 0}, "on_each_pair's_order": {"agree": 0, "disagree": 0, "too_close_to_tell": 1}, "mean_difference": -18.0, "mean_absolute_difference_as_percent_of_the_mean_size": 17.5, "mean_absolute_difference_in_changes_between_members_as_percent_of_their_mean_size": null}, "LDA against r²SCAN+rVV10": {"on_each_member's_sign": {"agree": 2, "disagree": 0}, "on_each_pair's_order": {"agree": 0, "disagree": 0, "too_close_to_tell": 1}, "mean_difference": -1.0, "mean_absolute_difference_as_percent_of_the_mean_size": 1.9, "mean_absolute_difference_in_changes_between_members_as_percent_of_their_mean_size": null}}}]}